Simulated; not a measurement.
{"film": "amorphous In–Ga–Zn oxide (In:Ga:Zn = 2:3:1)", "defect": "an oxygen vacancy", "method": "Plane-wave PAW DFT in VASP 6.6.1, with the potentials In_d, Ga_d_GW, Zn, O and H, at 450 eV, in a periodic amorphous cell of about 72 metal atoms, made self-consistent at the one k-point (¼, ¼, ¼). Each run begins with a rough one in PBEsol, which in a charged cell gives a BRMIX warning, as it starts from neutral atoms. Every run is a single point at a structure that r²SCAN relaxed in our DFT code, in a cell that a learned potential had quenched. A defect's structure is a minimum from a search about one site. It needn't be the lowest there, nor its charge the stable one. The cell has one defect for about 100 O, and a uniform background cancels any charge. Its O are matched to the perfect film's by the least movement, which also names any vacant site, and a distance from the defect is from the nearest of that site and its H. r²SCAN and LAK are meta-GGAs, and HSE06 is a screened hybrid. A quadrupole coupling, as NMR sees it, is C_Q = eQV_zz/h, where V_zz is the largest principal value in size of the electric field gradient at the nucleus, with the atoms at rest and no spin. η is that tensor's asymmetry, from 0 to 1, and near 1 the sign of C_Q means little. Q is 2.85783 for ²H, −25.58 for ¹⁷O, 772 for ¹¹⁵In, 107 for ⁷¹Ga and 122 for ⁶⁷Zn, in mb (Pyykkö, Mol. Phys. 116, 1328, 2018), the last good to 8%. The cores are frozen, so their polarisation is left out. The atoms described are any H, any hydroxyl's O, the nearest metal to any H on metal and, where electrons are trapped, the nearby metal or pair of metals whose spheres gain most s electrons in r²SCAN. Beside an H, those must also match the metals that hold the electrons in our DFT code. If that leaves no O or no metal, the most changed one is added, which is that within 4 Å whose 1s level the defect moves most, up or down. In, Ga and Zn count as bonded to O within 2.65, 2.35 and 2.5 Å, and to H within 2.45, 2.2 and 2.25, and H to O within 1.3.", "film's_making": "The film is modelled by 8 cubic, periodic and stoichiometric cells of 174 atoms, with no surface and no hydrogen of their own. A learned potential cooled each from a melt, at 10 K/ps from 1,900 to 700 K, at no pressure. r²SCAN relaxed the cells to zero pressure, though a cube keeps a shear stress of about 1 GPa, and aged them: it put a vacancy (neutral, and +2) or a proton at each O, or a hydride beside each metal atom, relaxed, undid that and relaxed again, and kept any form that was over 0.04 eV lower with no O–O or metal–metal bond. A wider search can still find lower ones. A sputtered or ALD film isn't made so, and its structure may differ.", "known_errors": "Against PySCF's r²SCAN with all electrons in 11 small molecules, the gradients at In, Ga and Zn were on average 10 to 12% too small with the usual potentials, and 2 to 4% with semicore ones, which free the next s and p shells. With either they were about 4% too small at O, and 3% too large at H. In four cells of amorphous InGaZnO₄, semicore potentials raised In's by 10%, Ga's by 9% and Zn's by 4%. No value here is corrected for that. In five defects' cells with the usual potentials, a cutoff of 600 eV or four k-points moved an element's in r²SCAN by under 1% on average. No larger cell was tried, and no second code has repeated a film.", "lab_check": "Against seven measured couplings of Zn, Ga and O in crystalline oxides and hydroxides, r²SCAN's median miss was 20%, which misses our bar of 15%, LAK's 20% and HSE06's 18%. r²SCAN's were 20 to 26% too small at three Ga, 43% at the one Zn, and up to 17% too large at three O. With semicore potentials, which we tried afterwards, its median miss was 18%. We found none at In or H, or in a film.", "series": "Quadrupole couplings: oxygen vacancies in amorphous In–Ga–Zn oxide (In:Ga:Zn = 2:3:1)", "cell": {"name": "cell 4, site 97", "atoms_with_no_defect": "In24 Ga36 Zn12 O102", "side_Å": 13.04, "film's_density_g/cm³": 5.81}, "charge": "0", "metals_about_the_vacant_site_in_the_perfect_film": "In3Ga", "atoms_within_4_Å_of_the_defect_or_described_below,_by_their_numbers_in_this_cell,_xyz_in_Å": "the vacant site: 0.00 0.00 0.00; In 22: -1.38 -0.86 -0.54; O 154: -0.84 0.64 1.97; In 8: -0.22 1.43 -1.78; Ga 43: 1.02 0.57 2.22; O 80: 2.13 -0.57 1.27; O 119: -0.02 -2.62 -0.05; O 112: 1.82 -0.70 -1.78; O 165: -0.58 2.66 0.12; In 1: 1.96 -1.99 -0.18; Ga 39: -1.96 1.79 0.88; O 77: -2.83 0.75 -0.41; O 132: -2.38 -1.57 1.30; O 115: 1.70 2.26 -1.63; O 120: 1.80 2.18 1.90; Ga 45: -2.06 -0.51 2.82; O 169: -2.03 -2.56 -1.82; O 156: -1.82 0.24 -3.29; Zn 60: -0.27 -3.49 -1.85; In 4: 3.25 0.90 -2.13", "about_this_form": ["In r²SCAN this form's highest filled level lies 0.3 to 0.7 eV under the conduction edge. "], "nuclei": [{"nucleus": "¹⁷O of atom 156", "is": "the most changed O within 4 Å", "neighbours_(and_how_many_O_each_metal_has)": "In at 2.08 Å (5 O), In at 2.08 Å (6 O), Zn at 2.15 Å (5 O), In at 2.50 Å (5 O)", "from_the_defect_Å": 3.76, "in_the_perfect_film": "In at 2.07 Å (5 O), In at 2.13 Å (6 O), In at 2.14 Å (6 O), In at 2.30 Å (6 O)", "moved_from_there_Å": 0.86, "in_the_perfect_film_in_r²SCAN": {"C_Q_MHz": -3.4, "η": 0.76}, "C_Q_MHz": {"r²SCAN": 3.28, "LAK": 3.06, "HSE06": 3.68}, "η": {"r²SCAN": 0.73, "LAK": 0.73, "HSE06": 0.74}}, {"nucleus": "¹¹⁵In of atom 22", "is": "a metal with a share of the trapped electrons", "neighbours": "O at 2.17, 2.21, 2.23 and 2.28 Å; nearest metal In at 2.85 Å", "from_the_defect_Å": 1.71, "in_the_perfect_film": "O at 2.12, 2.16, 2.18, 2.21, 2.30 and 2.31 Å; nearest metal Zn at 3.07 Å", "moved_from_there_Å": 0.49, "s_electrons_gained_in_r²SCAN": 0.16, "in_the_perfect_film_in_r²SCAN": {"C_Q_MHz": -133, "η": 0.96}, "C_Q_MHz": {"r²SCAN": 275, "LAK": 279, "HSE06": 293}, "η": {"r²SCAN": 0.35, "LAK": 0.42, "HSE06": 0.37}}, {"nucleus": "¹¹⁵In of atom 8", "is": "a metal with a share of the trapped electrons", "neighbours": "O at 2.09, 2.27, 2.30, 2.46 and 2.50 Å; nearest metal In at 2.85 Å", "from_the_defect_Å": 2.3, "in_the_perfect_film": "O at 2.04, 2.13, 2.18, 2.20, 2.33 and 2.63 Å; nearest metal Ga at 3.21 Å", "moved_from_there_Å": 0.21, "s_electrons_gained_in_r²SCAN": 0.13, "in_the_perfect_film_in_r²SCAN": {"C_Q_MHz": -234, "η": 0.48}, "C_Q_MHz": {"r²SCAN": -232, "LAK": -241, "HSE06": -250}, "η": {"r²SCAN": 0.74, "LAK": 0.75, "HSE06": 0.74}}], "other_atoms_within_4_Å": {"columns": "the atom (and its neighbours), its distance from the defect in Å, C_Q in MHz in the perfect film in r²SCAN, the same here in r²SCAN, LAK and HSE06, and η here in r²SCAN", "rows": ["O 154 (Ga3, was Ga3Zn) 2.23 4.52 5.10 -4.84 5.31 0.98", "Ga 43 (4 O, was 5 O) 2.51 -7.1 10.3 10.5 10.8 0.71", "O 80 (In2Ga) 2.55 2.66 4.61 4.25 4.83 0.55", "O 119 (In3Zn) 2.62 -3.88 -2.60 -2.42 -2.90 0.32", "O 112 (In2Ga, was In3Ga) 2.64 2.49 4.00 3.80 4.29 0.17", "O 165 (InGa2) 2.73 5.48 5.39 5.08 5.52 0.39", "In 1 (4 O, was 5 O) 2.80 -53 -182 -179 -192 0.31", "Ga 39 (4 O) 2.80 -13.2 -20.4 20.3 21.1 0.98", "O 77 (In2Ga, was In2GaZn) 2.96 3.53 3.55 -3.41 3.80 0.92", "O 132 (In2GaZn) 3.13 -4.68 -3.56 -3.49 -3.67 0.69", "O 115 (In2Ga) 3.26 5.15 5.12 4.73 5.32 0.44", "O 120 (Ga2Zn) 3.40 5.77 5.46 5.05 5.63 0.69", "Ga 45 (4 O) 3.53 12.3 16.2 16.3 16.6 0.40", "O 169 (In3Zn) 3.74 -1.27 1.46 1.33 1.62 0.07", "Zn 60 (4 O) 3.96 20.2 22.1 22.3 22.3 0.38", "In 4 (5 O) 3.98 211 187 183 198 0.50"]}, "run_times": ["r²SCAN ground state, with core levels and field gradients, in VASP, 2 runs (173 to 174 atoms): 665 to 878 s each on 16 vCPUs (AMD EPYC, Intel Xeon).", "LAK ground state, with core levels and field gradients, in VASP (173 atoms): 1,123 s on 16 vCPUs (AMD EPYC).", "HSE06 ground state, with core levels and field gradients, in VASP (173 atoms): 3,732 s on 16 vCPUs (AMD EPYC)."]}